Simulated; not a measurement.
{"formula": "Pd6Ga2As", "space_group": "P-62m", "property": "relaxed structure and formation energy", "method": {"name": "r²SCAN", "program": "dft", "known_error": "On alloys and other crystals with few anions or none in our tests, it missed measured formation enthalpies by 0.05 eV per atom and volumes by 1.5% on average. Its competing phases and elements may have used any of our builds. Put on one zero, their energies agreed within 0.13 meV per atom in nine of ten, but about one magnetic run in fifty ended in another state."}, "notes": ["A learned potential took the relaxation's first steps, and DFT finished it. No distortion of lower symmetry was looked for, except any that an order of spins or orbitals brings, so the crystal may be unstable against one.", "The hull is built from a list of measured and predicted phases of these elements, in the same method. Most of those were relaxed by a learned potential and then loosely by DFT, which in a few left the potential's cell as it was.", "In our tests the cohesive energies of 22 transition metals missed by 0.4 eV per atom on average, and a compound carries its elements' errors in proportion.", "The states at the Fermi level are averaged over about 0.1 eV.", "A label such as Pd1 counts that element's sites, in the structure's order.", "Our list of phases has no other structure of this formula, so none was compared."], "values": {"formation_energy_eV_per_atom": -0.562, "energy_above_hull_meV_per_atom": 7, "cohesive_energy_eV_per_atom": 4.25, "band_gap_eV": 0.0, "states_at_fermi_level_per_eV_per_atom": 0.35, "unenhanced_sommerfeld_coefficient_mJ_per_K2_per_mol_of_atoms": 0.81, "density_g_per_cm3": 10.45, "volume_Å3_per_atom": 15.06, "magnetic_order": "none", "dimensions_of_bonding": 3, "is_polar": false, "nearest_neighbours_Å": {"Pd–As": 2.48, "Pd–Ga": 2.51}, "neighbours": {"Pd1": "2 As at 2.48 Å, 2 Ga at 2.51 Å and 6 Pd (2 at 2.85 and 4 at 2.93 Å)", "Pd2": "1 As at 2.69 Å, 4 Ga at 2.69 Å and 6 Pd (2 at 2.85 and 4 at 2.93 Å)", "Ga": "9 Pd (3 at 2.51 and 6 at 2.69 Å)", "As": "9 Pd (6 at 2.48 and 3 at 2.69 Å) [AsPd₉ tricapped trigonal prism]"}, "shortest_distances_of_other_pairs_Å": {"Ga–Ga": 3.45}, "lowest_mixture_of_other_formulas": [{"formula": "Pd4GaAs", "space_group": "Pnma", "share_of_atoms": 0.667, "formation_energy_eV_per_atom": -0.532, "structure_is_by_analogy": true}, {"formula": "Pd2Ga", "space_group": "Pnma", "share_of_atoms": 0.333, "formation_energy_eV_per_atom": -0.645, "structure_is_from": "the Materials Project"}], "energy_above_that_mixture_meV_per_atom": 7}, "structure": {"cell": {"a": 6.738, "c": 3.446}, "sites": [["Pd", "3f", 0.2654, 0, 0], ["Pd", "3g", 0.6015, 0, 0.5], ["Ga", "2c", "1/3", "2/3", 0], ["As", "1b", 0, 0, 0.5]], "relaxed_in": "r²SCAN", "before_relaxation": {"source": "a calculated one from the Alexandria database", "space_group": "P-62m", "cell": {"a": 6.784, "c": 3.493}, "sites": [["Pd", "3f", 0.265, 0, 0], ["Pd", "3g", 0.6028, 0, 0.5], ["Ga", "2c", "1/3", "2/3", 0], ["As", "1b", 0, 0, 0.5]]}}, "notes_on_the_results": {"notes": ["The formation energy is relative to fcc Pd (ferromagnetic in r²SCAN, unlike the real metal; the moments lower that metal by about 10 meV per Pd atom), α-Ga and black As (not its usual form).", "The relaxed crystal is itself among the listed phases, one from Alexandria.", "No lower state came from starting with parallel spins."]}, "run_times": {"relaxation_and_ground_state": ["The learned potential PET-MAD, first guess at the structure, which DFT may not use (9 atoms): 21 s on 4 vCPUs (Intel Xeon).", "r²SCAN single point, 5 runs (9 atoms): from 14 s (112 k-points, spin-polarised) to 29 s (960 k-points) on 4 vCPUs (AMD EPYC), summing to 1.7 min.", "r²SCAN relaxation (9 atoms, 396 k-points, 8 steps): 40 s on 4 vCPUs (AMD EPYC).", "r²SCAN relaxation (9 atoms, 960 k-points, 5 steps): 18 s on 16 vCPUs (AMD EPYC).", "r²SCAN single point with band energies (9 atoms, 432 k-points, bands at 158 k-points): 15 s on 16 vCPUs (AMD EPYC).", "Together these used 20 vCPU-minutes."]}}